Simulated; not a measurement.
{"formula": "LaMnPt2", "space_group": "R-3m", "property": "magnetic ground state among collinear orders", "method": {"name": "r²SCAN", "program": "dft", "known_error": "On metals of V to Ni other than oxides and halides in our tests, it told rightly whether a magnet has a net moment or is an antiferromagnet in 82 of 96, made strong magnets' net moments 14% too large on average, and gave moments to 13 of 22 that have no magnetic order. Its competing phases and elements may have used any of our builds. Put on one zero, their energies agreed within 0.13 meV per atom in nine of ten, but about one magnetic run in fifty ended in another state."}, "notes": ["The moments are spins alone, and a site's is that within a sphere whose radius is about 0.4 of its atom's shortest bond.", "The values with spin–orbit coupling rest on a further run, with no atom moved and the spins started along c. All the others leave it out.", "Plain r²SCAN's moments in the antiferromagnetic metals that we tested were about right where the measured ones are large, but 1 to 2 μB too high where those are about 2 μB or less. Plain r²SCAN also gives moments, small or large, to many metals that have no magnetic order."], "caution": "Some of these results are doubtful; see the notes after them.", "values": {"magnetic_order": "antiferromagnetic", "kind_of_order_is_decided_in_this_method": true, "net_moment_μB_per_formula_unit": 0.0, "site_moments_μB": {"Mn": [4.01, -4.01], "Pt": [0.04, -0.04]}, "with_spin_orbit": {"sizes_of_spin_moments_μB": {"Mn": 3.99}}, "without_it_on_the_same_k_points": {"sizes_of_spin_moments_μB": {"Mn": 4.01}}, "list_of_orders": [{"order": "the ground state's order (spins opposed in 2/3 of the Mn–Mn pairs at 4.42 Å and 1/3 at 5.63 Å)", "energy_meV_per_magnetic_atom": -145}, {"order": "spins opposed in 2/3 of the Mn–Mn pairs at 4.42 Å and 2/3 at 5.63 Å", "energy_meV_per_magnetic_atom": -129}, {"order": "parallel spins", "energy_meV_per_magnetic_atom": 0}, {"order": "spins opposed in none of the Mn–Mn pairs at 4.42 Å and all at 5.63 Å", "energy_meV_per_magnetic_atom": 2.8}]}, "structure": {"cell": {"a": 4.404, "c": 15.14}, "sites": [["La", "3a", 0, 0, 0], ["Mn", "3b", 0, 0, 0.5], ["Pt", "6c", 0, 0, 0.2103]], "relaxed_in": "r²SCAN", "starting_structure": "a calculated one from the Alexandria database"}, "ground_state": {"method": "r²SCAN", "program": "dft", "energy_above_hull_meV_per_atom": 39}, "notes_on_the_results": {"notes": ["By their coarse meshes of k-points, the list's energies can be several meV off.", "Spins are opposed in 2/3 of the Mn–Mn pairs at 4.40 Å and in 1/3 at 5.65 Å. The spins form alternating (101) layers, 3.7 Å apart.", "This is the lowest state found from four collinear starts. The list's distances and energies, per Mn, are from rougher runs with fewer k-points, on the structure relaxed from parallel spins. With the two compared states relaxed and with the full k-points, this state lies 152 meV per Mn below parallel spins.", "In its magnetic order, a distortion strains the crystal by up to 0.3% and shifts atoms by up to 0.01 Å, which is averaged out in the structure that is given."]}}